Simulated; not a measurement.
{"property": "core-level binding energies and their shifts (XPS)", "surface": "bare monoclinic ZrO₂(-111)", "species": "tBuOH (tert-butanol), after a reaction on the surface. It is split into C4H9O (bonded to the surface's Zr) and H (bonded to the surface's O). Within the adsorbate 1 O–H bond opened. Within the slab 1 Zr–O bond opened.", "structure_from": "r²SCAN+rVV10 in our DFT code relaxed it, after a search with a learned potential. That search was for the whole adsorbate and met this product on the way, so other products may lie lower, and the barrier to it wasn't calculated. In that functional it lies at -1.61 eV from the clean slab and the free adsorbate.", "series": ["Core levels of the products of the adsorption of water and the alcohols, ROH, on bare monoclinic ZrO₂(-111), changing the group R", "Core levels of the products of the adsorption of tBuOH on bare oxides, changing the oxide"], "slab": "The slab was cut from the bulk crystal, with 3 trilayers, of which the lowest is held. Its back is bare and relaxed. Here its cell has 73 O, 36 Zr, 4 C and 10 H in all, on 1.33 nm², which makes 0.75 of the added species per nm².", "definition": "A binding energy is the energy that takes one electron out of that atom's core shell, with the other electrons relaxed and the nuclei held, as in the main line of an X-ray photoelectron spectrum (XPS). It counts from the clean face's vacuum level, with the substrate's own lines held where they are on the clean face, as spectra are aligned in practice. A measured spectrum counts from the sample's Fermi level, and so lies several eV lower, so it's the distances between the lines here, the substrate's included, that compare with one. A shift is this line less the other, so that a positive one is a higher binding energy. Its initial-state part is the change in the depth of the shell's Kohn–Sham level without a hole, and its final-state part is the rest, which is negative where the hole is better screened. Satellites, multiplets and vibrations are left out.", "method": "Plane-wave PAW DFT in VASP 6.6.1, in r²SCAN, HSE06 and PBEsol, all on that one structure, with a cutoff of 450 eV, real-space projectors, Gaussian smearing of 0.05 eV, the Γ point, and the Coulomb kernel cut off across the vacuum. The PAW files are O, Zr_sv, C and H. Each energy is the difference of two self-consistent total energies, with and without the hole (ΔSCF). The hole is spherical and has no spin, and the rest of the core is frozen. The runs have no spin. The electron leaves the slab. Our own classical correction turns the thin slab, with a hole in every cell, into a thick solid with one hole. It treats the hole as a charge in a layered dielectric (after Komsa and Pasquarello, Phys. Rev. Lett. 110, 095505, 2013), whose permittivity is the slab's own answer to a field in r²SCAN. With a hole the bands' fillings are held, with few or no empty bands, so VASP's warnings of too few bands and of their order are expected. The energy is minimised until a step gains under 3 meV, or for at most 16 steps (twice, if those still gain over 30), in PBEsol from the ground state's orbitals, and then in each other functional from the last one's. That aims at the state which grows out of the ground state, though where the hole pulls an empty level down, electrons can drift into it. Charges are Bader's, from critic2, and count the hole's own. They're only a rough guide to a shift, since a hole makes its atom's basin swell, and the border between two atoms of one element moves easily. So a species' gain of Bader electrons overstates what the hole draws from the slab, most of all where its atom is bonded to the surface. A bond here is a distance within about 0.4 Å of the sum of two covalent radii.", "scale": "The calculation gives only differences, so each functional is made to match one measured line of each element, which no shift depends on: O 1s at 539.9 eV in H2O gas (as given by Ozaki et al., 2016); C 1s at 290.84 eV in CH4 gas (as given by Wang and Chong, 2025); Zr 3d5/2 at 178.8 eV from the Fermi level in zirconium (as given by the X-Ray Data Booklet), with HSE06 made to match r²SCAN on ZrCl4 gas instead. ", "known_errors": "Our lab check was on OH, water and small molecules on oxides, half of them on TiO₂. r²SCAN missed 14 measured shifts between two lines of one element in one sample by 0.30 eV on average, or 11% of their mean size (HSE06 by 0.31 eV and PBEsol by 0.29 eV), and by 1.1 at most, and had the right sign in 14 of the 14 of 0.2 eV or more. It missed 4 distances between lines of unlike elements by 0.34 eV on average, or 0.16% (HSE06 by 0.26 eV and PBEsol by 0.53 eV), and by 0.5 at most. That met our own marks. It had no case like this one, with such a species on this sort of substrate, so these values' errors may be larger. A transition metal's own line in a compound is less sure: r²SCAN missed 6 measured shifts of Ti, Cr, Fe and Co between gases by 0.45 eV on average, or 18% (HSE06 by 0.30 eV). The scale of Zr is set in a metallic crystal, and carries over to other materials less well. On such scales r²SCAN's binding energies of gases were off from measurements by -0.1 to +0.1 eV for Sn, -1.2 to -0.3 eV for Ti, -1.1 to -0.3 eV for Cr, +0.3 to +0.4 eV for Fe and +0.2 to +0.9 eV for Co (at most 0.3%), and no other element was tested. A distance between such a line and another element's has that error too, and shifts between like compounds should be surer. On the molecules by which we chose the PAW files, r²SCAN's shifts differed on average from those of all-electron PySCF, whose whole core relaxes, by 0.03 eV for O (2%; 8 molecules; 0.05 eV in the final-state part alone), 0.05 eV for C (1%; 10 molecules; 0.03 eV in the final-state part alone) and 0.05 eV for Zr (2%; 4 molecules; 0.05 eV in the final-state part alone). In tests on a few insulators and semiconductors, a line moved by 0.03 eV on average and 0.16 at most with the holes twice as far apart, at the same coverage (21 holes, in PBEsol); by 0.03 eV on average and 0.10 at most with a thicker slab (9 holes, in PBEsol); by 0.01 eV on average and 0.08 at most with a finer k-mesh (15 holes, in PBEsol); by 0.03 eV on average and 0.13 at most with a cutoff of 600 eV and exact projectors (9 holes, in r²SCAN). Between our thin slabs of one compound, the distance of the substrate's own lines from each other varies by up to about 0.4 eV (0.7 in SrTiO₃). No shift of a surface species from a free molecule was checked against measurements, and such a one also has the error of the face's vacuum level. The lines are for this coverage, and include the field of the species in the other cells. In three PBEsol tests outside metals, a quarter of the coverage moved a line by 0.14 to 0.37 eV, or 14 to 27% of the species' change to the vacuum level. A line also depends on its structure: bonds 0.02 Å shorter moved one molecule's Hf 4f by 0.22 eV.", "substrate": {"about": "Its own lines are of a hole on one atom near the clean slab's middle, which is only 4 Å under its outermost atoms, moved by their initial-state shifts to the mean of that element's atoms there.", "binding_energy_eV": {"Zr 3d5/2": {"r²SCAN": 186.73, "HSE06": 186.76, "PBEsol": 186.43}, "O 1s": {"r²SCAN": 535.15, "HSE06": 535.18, "PBEsol": 535.34}}, "standard_deviation_of_those_atoms'_levels_in_r²SCAN_eV": {"Zr": 0.09, "O": 0.29}, "electronic_permittivity_in_the_slab's_middle_in_r²SCAN": 4.9, "change_of_the_vacuum_level_from_the_clean_face's_in_r²SCAN_eV": -0.26}, "lines": [{"line": "O 1s", "atom": "O1", "which_is": "O in C4H9O, bonded to C, and to Zr of the surface", "atoms_like_it_with_itself": 1, "bond_lengths_ang": {"C": [1.43], "surface Zr": [2.0]}, "hydrogen_bonds": ["accepted from O, 1.64 Å from the H"], "height_over_the_clean_face's_outermost_heavy_atom_ang": 0.9, "binding_energy_eV": {"r²SCAN": 535.68, "HSE06": 535.64, "PBEsol": 535.87}, "shifts": [{"from": "the substrate's own line", "eV": {"r²SCAN": 0.53, "HSE06": 0.46, "PBEsol": 0.53}, "initial-state_part_in_r²SCAN_eV": -0.18, "final-state_part_in_r²SCAN_eV": 0.71}, {"from": "free tBuOH's O bonded to H and C", "eV": {"r²SCAN": -2.6, "HSE06": -2.63, "PBEsol": -2.47}, "initial-state_part_in_r²SCAN_eV": -0.04, "final-state_part_in_r²SCAN_eV": -2.56}], "in_r²SCAN": {"bader_charge_without_and_with_the_hole_e": [-1.23, -0.73], "species'_gain_of_bader_electrons_with_the_hole": 0.29, "correction_for_the_hole's_images_already_included_eV": 2.52}}, {"line": "C 1s", "atom": "C2", "which_is": "C in C4H9O, bonded to O and 3 C", "atoms_like_it_with_itself": 1, "bond_lengths_ang": {"O": [1.43], "C": [1.52, 1.52, 1.53]}, "height_over_the_clean_face's_outermost_heavy_atom_ang": 2.2, "binding_energy_eV": {"r²SCAN": 291.33, "HSE06": 291.4, "PBEsol": 291.43}, "shifts": [{"from": "free tBuOH's C bonded to O and 3 C", "eV": {"r²SCAN": -0.88, "HSE06": -0.89, "PBEsol": -0.88}, "initial-state_part_in_r²SCAN_eV": 0.41, "final-state_part_in_r²SCAN_eV": -1.29}], "in_r²SCAN": {"bader_charge_without_and_with_the_hole_e": [0.55, -0.53], "species'_gain_of_bader_electrons_with_the_hole": 0.16, "correction_for_the_hole's_images_already_included_eV": 2.73}}, {"line": "C 1s", "atom": "C3", "which_is": "C in C4H9O, bonded to 3 H and C", "atoms_like_it_with_itself": 3, "bond_lengths_ang": {"H": [1.09, 1.09, 1.09], "C": [1.52]}, "height_over_the_clean_face's_outermost_heavy_atom_ang": 3.0, "binding_energy_eV": {"r²SCAN": 289.64, "HSE06": 289.64, "PBEsol": 289.67}, "shifts": [{"from": "free tBuOH's C bonded to 3 H and C", "eV": {"r²SCAN": -0.84, "HSE06": -0.86, "PBEsol": -0.84}, "initial-state_part_in_r²SCAN_eV": 0.24, "final-state_part_in_r²SCAN_eV": -1.08}], "in_r²SCAN": {"bader_charge_without_and_with_the_hole_e": [-0.03, -1.12], "species'_gain_of_bader_electrons_with_the_hole": 0.12, "range_of_the_like_atoms'_initial-state_shifts_from_this_one_eV": [-0.03, 0.08], "correction_for_the_hole's_images_already_included_eV": 2.84}}, {"line": "Zr 3d5/2", "atom": "Zr4", "which_is": "surface Zr bonded to 5 O, and to O of the species", "atoms_like_it_with_itself": 1, "bond_lengths_ang": {"O": [2.05, 2.09, 2.13, 2.17, 2.24], "species O": [2.0]}, "height_over_the_clean_face's_outermost_heavy_atom_ang": -1.0, "binding_energy_eV": {"r²SCAN": 186.59, "HSE06": 186.63, "PBEsol": 186.29}, "shifts": [{"from": "the substrate's own line", "eV": {"r²SCAN": -0.14, "HSE06": -0.13, "PBEsol": -0.14}, "initial-state_part_in_r²SCAN_eV": -0.29, "final-state_part_in_r²SCAN_eV": 0.15}], "in_r²SCAN": {"bader_charge_without_and_with_the_hole_e": [2.64, 2.68], "correction_for_the_hole's_images_already_included_eV": 2.3}}, {"line": "O 1s", "atom": "O5", "which_is": "surface O bonded to H and 2 Zr", "atoms_like_it_with_itself": 1, "bond_lengths_ang": {"H": [1.0], "Zr": [2.13, 2.22]}, "hydrogen_bonds": ["donated to O, 1.64 Å from the H"], "height_over_the_clean_face's_outermost_heavy_atom_ang": 0.0, "binding_energy_eV": {"r²SCAN": 536.37, "HSE06": 536.37, "PBEsol": 536.41}, "shifts": [{"from": "the substrate's own line", "eV": {"r²SCAN": 1.22, "HSE06": 1.2, "PBEsol": 1.07}, "initial-state_part_in_r²SCAN_eV": 0.42, "final-state_part_in_r²SCAN_eV": 0.8}], "in_r²SCAN": {"bader_charge_without_and_with_the_hole_e": [-1.38, -0.84], "correction_for_the_hole's_images_already_included_eV": 2.32}}], "agreement_of_the_functionals": {"shifts_whose_sign_they_agree_on": 6, "shifts_whose_sign_they_disagree_on": 0, "their_mean_span": "0.07 eV, or 7% of the shifts' mean size"}, "clean_face's_top_atoms'_binding_energies_in_r²SCAN_eV": ["O bonded to 2 Zr, 0.0 Å deep: 534.21", "Zr bonded to 6 O, 1.4 Å deep: 186.75", "O bonded to 3 Zr, 0.4 Å deep: 534.88", "Zr bonded to 7 O, 1.4 Å deep: 186.50", "O bonded to 4 Zr, 2.1 Å deep: 535.05", "O bonded to 3 Zr, 0.9 Å deep: 534.73", "O bonded to 3 Zr, 2.5 Å deep: 534.99"], "structure": {"about": "In Å, with z along the outward normal. The atoms with lines are numbered, and the rest of the species and the slab's nearest atoms follow.", "cell_ang": [[11.97, 0.0, 0.0], [-4.981, 11.115, 0.0], [0.0, 0.0, 23.0]], "atoms": ["O1 0.00 0.00 0.00", "C2 0.50 -0.16 1.33", "C3 0.18 1.12 2.11", "Zr4 0.02 -0.78 -1.84", "O5 -0.99 2.22 -0.89", "C 2.01 -0.36 1.27", "C -0.19 -1.37 1.95", "H 2.43 -0.46 2.27", "H 2.48 0.49 0.77", "H 2.24 -1.28 0.72", "H 0.67 1.97 1.64", "H -0.90 1.29 2.12", "H 0.52 1.04 3.14", "H -1.27 -1.24 1.92", "H 0.07 -2.27 1.39", "H 0.13 -1.51 2.98", "H -0.65 1.47 -0.33", "O 1.25 -2.42 -1.76", "O -1.27 -2.33 -1.31", "O 1.99 -0.02 -2.12", "Zr -2.62 2.00 -2.25", "O -0.01 -0.98 -4.00", "Zr 0.56 3.54 -1.76", "O -1.93 0.00 -2.60", "O -1.30 3.51 -3.02", "O 2.00 2.50 -0.87", "Zr 3.15 -1.79 -2.32", "O -0.58 5.39 -1.32", "Zr -0.12 -4.12 -1.75", "Zr 3.13 1.69 -2.30", "O -3.74 3.76 -2.14", "Zr -3.12 -2.00 -2.26", "O 5.01 1.60 -1.31", "O 1.48 2.70 -3.36", "Zr -1.71 -0.04 -4.83"]}, "run_times": ["the ground state of a slab in VASP, in PBEsol and then r²SCAN and then HSE06, with its answer to a field (123 atoms): 3,555 s on 16 vCPUs (AMD EPYC).", "a core hole of a slab in VASP, in PBEsol and then r²SCAN and then HSE06, 5 runs (123 atoms): 1,544 to 2,151 s each on 16 vCPUs (AMD EPYC, Intel Xeon)."]}